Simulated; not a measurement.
{"formula": "Na2PuBr2Cl4", "space_group": "C2/m", "property": "refractive index and optical absorption", "method": {"name": "r²SCAN+rVV10 by independent particles, moved to HSE06's gap, without excitons, local fields, phonons or spin–orbit coupling", "program": "dft", "known_error": "We have no test on magnets, and in our tests on 54 other crystals with direct gaps over 1.2 eV, it missed the refractive index measured below the gap by 3% on average."}, "notes": ["Spin–orbit coupling, which is left out, splits a partly filled f shell, and may change the gap and this spectrum markedly.", "The onsets share the error of HSE06's gap. We have no test on such magnets, and in our tests on four magnetic dioxides of actinides HSE06 missed the measured gap by 0.3 eV on average.", "Coordinates of k are in the reciprocal axes of the conventional cell.", "The remaining notes are on the crystal's structure and ground state.", "A partly filled 5f shell has several states in r²SCAN, and a calculation can end in one that is up to 0.1 eV per atom above the lowest, with another gap and another ranking of the magnetic orders.", "r²SCAN puts the filled 5f levels of plutonium too high and the empty ones too low, so the real gap may be much wider than r²SCAN's, as it was by 1.5 to 2 eV in our tests of three dioxides.", "r²SCAN+rVV10 can choose the wrong magnetic order, or give one to a crystal that really has none."], "caution": "Some of these results are doubtful; see the notes after them.", "values": {"refractive_index_at_long_wavelengths": 1.82, "electronic_permittivity": 3.31, "refractive_index_at_589_nm": 1.93, "refractive_index_at_589_nm_by_polarisation": {"along b": 1.85, "at 11° from c": 1.88, "at 41° from a": 2.05}, "birefringence_at_long_wavelengths": 0.114, "birefringence_at_589_nm": 0.196, "abbe_number": null, "onset_of_direct_absorption_at_1_per_μm_eV": 2.2, "onset_above_band_gap_eV": 0.23, "onset_of_direct_absorption_at_10_per_μm_eV": 4.31, "direct_absorption_at_589_nm_per_μm": 0.27, "efficiency_of_an_ideal_solar_cell_0.5_μm_thick_by_direct_absorption_percent": 15.1}, "structure": {"cell": {"a": 12.04, "b": 7.289, "c": 6.74, "beta": 119.7}, "sites": [["Na", "4i", 0.2486, 0, 0.659], ["Pu", "2a", 0, 0, 0], ["Br", "4i", 0.2489, 0, 0.0899], ["Cl", "8j", 0.0738, 0.2442, 0.3238]], "relaxed_in": "r²SCAN+rVV10", "starting_structure": "a calculated one, made by putting other elements into a structure from the Materials Project or the Crystallography Open Database and relaxing it with the learned potential PET-OMat"}, "ground_state": {"method": "r²SCAN+rVV10", "program": "dft", "energy_above_hull_meV_per_atom": 27, "magnetic_order": "ferromagnetic", "kind_of_order_is_decided_in_this_method": false}, "notes_on_the_results": {"notes": ["Every transition is moved up by 1.08 eV, which makes the least direct gap 1.98 eV, as in HSE06. That is also its band gap, to within 0.02 eV.", "The transition across r²SCAN+rVV10's least direct gap, at the zone-boundary point k = (0, 0, 0.5), is forbidden or nearly so: its Kane energy 2|p|²/m is under 0.01 eV. No transition at that point up to 3.0 eV higher has a mean Kane energy of 1 eV.", "Some polarisation reaches 1 per μm at 2.18 eV, and at 2.57 eV all of them do, a spread of 0.40 eV. The first polarisation lies at 56° from a and the last at 6° from c, 70° apart. In between, the strongest absorption falls back to 1.1 per μm, at 2.46 eV.", "Up to 9 eV, the mean ε₂, smoothed by 0.1 eV, has peaks of 0.75 at 3.4 eV, 1.6 at 5.6 eV, 2.2 at 6.6 eV and 2.4 at 8.2 eV.", "Light of 589 nm lies above the direct gap, so the index there is the real part of a complex one, which we haven't tested and which can change fast with the wavelength. The mean index rises by 0.0807 from 656 to 486 nm, for an Abbe number of 11.5, which doesn't count, since the crystal absorbs at or near those wavelengths.", "Sunlight (AM1.5G) offers 15.4 mA/cm² above the band gap of 1.97 eV, of which a film 500 nm thick on a mirror, with no reflection at its front, absorbs 9.9. With only the radiative loss of a perfect absorber with that gap, a film's efficiency would be 15.1%. That is as uncertain as the absorption near the edge.", "The shift exceeds the gap that it corrects, so the strength of the absorption near the edge is uncertain. Where that absorption is strong, the index is uncertain too, even at long wavelengths. In a magnet one shift for all transitions is crude, and those within an ion's own shell, which colour many such crystals, are missing. With Pu, spin–orbit coupling could lower the edge by anything from almost nothing to about 1.2 eV, and no value from this spectrum is corrected for that. If p, d or f levels of Pu form a band edge, spin–orbit coupling mixes them, which can brighten a weak or forbidden transition, though not one that parity forbids, and can shrink the spread between polarisations. r²SCAN+rVV10 misplaces the f levels of Pu, so the transitions from or to them are unreliable.", "The remaining notes are on the crystal's structure and ground state.", "The ground state's moments on plutonium are the spins alone, without the orbital moments that spin–orbit coupling brings. The real moments on plutonium, and their order, may be quite different, or they may vanish.", "The magnetic order is undecided, since the lowest states are too close to rank with confidence.", "The gap depends on the order: in r²SCAN+rVV10 and on the same k-points, another state, with opposed spins and no net moment, has a gap that is 0.13 eV wider."]}, "run_times": {"this_property": ["HSE06 single point with band energies, 2 runs (9 atoms, 3×3×3 k-mesh, bands at 5 k-points, spin-polarised): 98 s to 5.1 min each on 16 vCPUs.", "PBEsol+U single point, 2 runs (9 atoms, 12 k-points, spin-polarised): 10 to 25 s each on 4 vCPUs (Intel Xeon).", "PBEsol+U search for the lowest filling of the orbitals (9 atoms, 12 k-points, spin-polarised, light settings): 2.3 min on 4 vCPUs (Intel Xeon).", "r²SCAN+rVV10 single point with independent-particle optics, 2 runs (9 atoms, 6×6×6 k-mesh, spin-polarised): 69 s (1 k-point for the optics, 27 empty bands) and 4.2 min (58 empty bands, k·p interpolation between the k-points) on 16 vCPUs (Intel Xeon).", "Together these used 3.4 vCPU-hours."]}}